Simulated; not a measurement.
{"material": "amorphous AlN", "defect": "Nb in place of Al", "method": "These results are calculated by density functional theory, in the hybrid HSE06 unless a key names another functional. The film is modelled by 6 periodic cells, with no surface, which were chosen from 12 for a low energy and a wide gap. First the learned potential PET-MAD-S 1.6 quenched them from the melt at about 100 K/ps, with springs to keep hot anions from pairing. r²SCAN then aged each by keeping whichever of over 100 local disturbances lowered it, and r²SCAN+rVV10 relaxed it to zero stress. Plain r²SCAN then relaxed its atoms once more. Each site is a random Al atom of a cell. The film only relaxes about the defect, and isn't melted or annealed with it, so an impurity that was there during growth may be bonded otherwise. Our plane-wave PAW DFT code relaxed each charge at fixed volume and spin, first in r²SCAN (500 eV) from distorted starts and from the neighbouring charges' structures, and then in HSE06 (450 eV) from the best of those, at the k-point (¼, ¼, ¼), with Γ too for the band edges. Spin–orbit coupling and zero-point motion are left out. Charged cells have Kumagai and Oba's correction, and vertical levels that of Gake et al., both in our own code, with the film's dielectric constants from perturbation theory in r²SCAN, at Γ in one to three of its cells.", "known_error": "In our tests, mostly on vacancies, H and main-group guests in oxides and nitrides, a site's thermodynamic level in HSE06 moved by 0.05 eV in VASP at the same structures (root mean square), by 0.2 in a cell four times as large, and by 0.2 with 60% more starts, which moved a mean of six sites by 0.1. Most hardly moved, and a few by 1 eV or more. Those starts moved HSE06's vertical levels by 0.4 eV, and formation energies in both HSE06 and r²SCAN by 0.2, apart from two sites in Si₃N₄. Where we compared them, HSE06's gaps of such cells lay from about 1.5 eV under measured ones (SiO₂ and AlN) to about 1 over (Nb₂O₅), so whether a level near an edge is in a real film's gap isn't settled.", "check_against_measurements": "We found no measured level of an identified defect in an amorphous nitride. In HSE06, eleven vertical levels in amorphous oxides were 0.9 eV from measured absorption, photoemission and detrapping energies (root mean square), which misses our bar of 0.6, though an absorption also has the attraction that these leave out. The error in a change was 1.2 eV, against 2.1 for predicting none. HSE06's thermodynamic levels in two silicate glasses failed against redox potentials in melts: under 80% of pairs were in order, and changes were worse than predicting none. A melt compensates each charge and these cells don't, and the errors follow the defect's charge, by about 1 eV for each unit.", "definitions": "A level is the Fermi level at which two relaxed charges are equal in energy, whatever barrier lies between them. A vertical level keeps the atoms of its first charge, and has no attraction between electron and hole. Each method's edges are its own highest filled and lowest empty levels of the same cell with nothing added. They can be tail states, and they and the film's own traps can lie on the miscoordinated atoms that a fast quench leaves. U is the level at which a charge gains an electron less that at which it loses one. It is given only at sites where every carrier is on or beside the defect, and the spin on the Nb changes in both steps with no bond between anions made or broken, so its mean needn't be the difference of the mean levels. A carrier counts as spread if under about half of it lies in a sphere of 15 atoms' volume. So small a cell can't hold a shallow, hydrogen-like state. A state with no unpaired electron is spin-restricted. Each method has its own state of each charge, which is the lowest that it found, except that one with a spread carrier has to be 0.7 eV lower to count, and one with a carrier trapped elsewhere 0.5 eV. Charges that weren't tried can be lower, as the film itself can trap further carriers. A bond is any contact within 0.45 Å of the covalent radii's sum that no third atom bridges at over 80°. Formation energies have the Fermi level at the method's own valence edge, and exchange atoms with bcc Nb and fcc Al. They leave out what the glass itself gained, where undoing the defect shows a gain. If the Nb held all the change, its formal valence would be the charge plus 3. An atom's spin or share is that in its Voronoi cell.", "charges_tried": ["+2", "+1", "0", "−1"], "site": "3 of 6", "place_angstrom": [8.48, 0.32, 1.46], "bonds_of_the_Al_that_was_there_in_r2scan": "N at 1.85, N at 1.86, N at 2.00, N at 2.06 Å", "the_host_cells_atoms_by_number_of_bonds_in_r2scan": {"Al": {"4": 52, "5": 2}, "N": {"3": 3, "4": 48, "5": 3}}, "structure_before_relaxing_made_from_the_r2scan_host": {"lattice_angstrom": [[10.705, 0.008, -0.05], [0.007, 10.596, -0.036], [-0.052, -0.034, 10.426]], "positions_angstrom": {"Al1": [0.18, 5.6, 6.19], "Al2": [9.74, 8.95, 0.03], "Al3": [0.81, 7.41, 4.49], "Al4": [8.64, 6.79, 5.51], "Al5": [7.85, 10.58, 8.71], "Al6": [9.98, 5.23, 3.28], "Al7": [3.62, 3.82, 0.92], "Al8": [7.0, 4.4, 2.62], "Al9": [1.84, 9.58, 0.05], "Al10": [10.07, 8.92, 7.12], "Al11": [5.59, 8.86, 8.34], "Al12": [6.46, 2.64, 7.84], "Al13": [5.96, 7.33, 3.9], "Al14": [3.19, 8.7, 2.7], "Al15": [0.47, 6.68, 9.17], "Al16": [4.3, 9.15, 5.43], "Al17": [2.91, 1.41, 4.51], "Al18": [7.41, 5.04, 7.98], "Al19": [2.12, 4.31, 3.84], "Al20": [-0.01, 2.29, 3.28], "Al21": [10.33, 1.39, 9.77], "Al22": [5.8, 7.03, 6.64], "Al23": [6.03, 1.78, 0.34], "Al24": [1.86, 9.56, 5.66], "Al25": [9.73, 3.55, 8.34], "Al26": [4.44, 5.4, 8.62], "Al27": [6.27, 4.8, 10.29], "Al28": [8.94, 8.24, 2.96], "Al29": [2.64, 1.92, 9.81], "Al30": [7.32, 9.58, 5.58], "Al31": [3.19, 8.3, 8.06], "Al32": [1.85, 4.06, 8.41], "Al33": [8.57, 0.94, 3.85], "Al34": [0.53, 4.23, 0.77], "Al35": [9.81, 0.95, 6.47], "Al36": [3.13, 6.24, 6.01], "Al37": [1.28, 0.94, 7.89], "Al38": [5.68, 10.45, 3.06], "Al39": [5.76, 1.91, 4.73], "Al40": [8.4, 3.54, 5.39], "Al41": [3.64, 7.24, 0.07], "Al42": [3.62, 3.23, 6.63], "Al43": [4.62, 9.96, 0.2], "Al44": [8.93, 6.2, 0.75], "Al45": [4.25, 5.97, 2.02], "Al46": [0.58, 10.03, 2.76], "Al47": [4.13, 0.78, 7.37], "Al48": [8.62, 3.26, 1.11], "Al49": [0.91, 7.22, 1.64], "Al50": [5.06, 4.71, 4.13], "Al51": [3.23, 1.11, 2.06], "Al52": [6.83, 8.67, 0.51], "Al53": [8.11, 7.39, 8.66], "N54": [9.85, 3.17, 10.23], "N55": [0.58, 10.27, 6.71], "N56": [6.72, 3.4, 0.99], "N57": [0.59, 3.99, 2.74], "N58": [9.0, 1.91, 2.27], "N59": [4.45, 5.41, 0.15], "N60": [7.79, 5.81, 9.69], "N61": [6.46, 10.6, 1.27], "N62": [7.19, 8.9, 9.14], "N63": [4.9, 6.19, 5.27], "N64": [6.61, 1.32, 9.07], "N65": [4.46, 1.24, 3.45], "N66": [10.4, 7.02, 3.04], "N67": [0.54, 9.0, 1.15], "N68": [2.75, 3.11, 5.08], "N69": [5.2, 2.13, 6.54], "N70": [2.11, 7.81, 9.44], "N71": [4.82, 8.82, 3.64], "N72": [5.82, 8.92, 6.45], "N73": [8.43, 8.01, 1.15], "N74": [1.66, 8.97, 3.89], "N75": [5.11, 8.23, 0.43], "N76": [7.69, 7.96, 4.39], "N77": [6.9, 0.4, 4.43], "N78": [9.37, 5.09, 5.05], "N79": [5.91, 5.89, 2.78], "N80": [3.18, 10.01, 1.32], "N81": [4.1, 2.0, 0.57], "N82": [2.02, 3.67, 10.25], "N83": [10.42, 1.91, 7.93], "N84": [4.74, 7.16, 8.19], "N85": [9.12, 0.07, 10.19], "N86": [3.3, 0.11, 5.81], "N87": [2.81, 7.11, 1.82], "N88": [0.28, 5.02, 7.99], "N89": [6.64, 3.56, 4.31], "N90": [1.51, 1.14, 3.07], "N91": [8.14, 3.51, 7.27], "N92": [2.87, 8.1, 6.28], "N93": [10.35, 7.49, 5.97], "N94": [7.57, 6.6, 7.03], "N95": [9.39, 10.05, 2.99], "N96": [3.17, 4.89, 7.42], "N97": [8.66, 4.9, 2.04], "N98": [3.66, 4.38, 2.74], "N99": [1.35, 0.59, 9.76], "N100": [5.85, 4.27, 8.54], "N101": [9.58, 2.03, 4.94], "N102": [4.12, 9.98, 8.68], "N103": [2.76, 2.12, 7.95], "N104": [9.89, 8.01, 8.79], "N105": [0.11, 6.04, 0.43], "N106": [8.57, 10.18, 6.89], "N107": [1.65, 5.79, 4.98], "Nb108": [8.48, 0.32, 1.46]}}, "gap_in_hse06_ev": 3.42, "gap_in_r2scan_ev": 2.65, "levels": [{"charges": "+2/+1", "above_valence_edge_in_hse06_ev": 1.91, "below_conduction_edge_in_hse06_ev": 1.52, "above_valence_edge_in_r2scan_ev": 1.37}, {"charges": "+1/0", "above_valence_edge_in_hse06_ev": 2.4, "below_conduction_edge_in_hse06_ev": 1.03, "above_valence_edge_in_r2scan_ev": 1.84}, {"charges": "0/−1", "above_valence_edge_in_hse06_ev": 3.43, "below_conduction_edge_in_hse06_ev": -0.01, "above_valence_edge_in_r2scan_ev": 2.78, "notes_on_hse06": ["Here it lies above the conduction edge, so charge −1 is at best metastable."]}], "vertical_levels": [{"from_charge": "+2", "to_charge": "+1", "above_valence_edge_in_hse06_ev": 2.75, "below_conduction_edge_in_hse06_ev": 0.68}, {"from_charge": "+1", "to_charge": "+2", "above_valence_edge_in_hse06_ev": 0.58, "below_conduction_edge_in_hse06_ev": 2.85}, {"from_charge": "+1", "to_charge": "0", "above_valence_edge_in_hse06_ev": 3.2, "below_conduction_edge_in_hse06_ev": 0.22}, {"from_charge": "0", "to_charge": "+1", "above_valence_edge_in_hse06_ev": 1.61, "below_conduction_edge_in_hse06_ev": 1.82}, {"from_charge": "−1", "to_charge": "0", "above_valence_edge_in_hse06_ev": 2.37, "below_conduction_edge_in_hse06_ev": 1.06}], "u_by_charge_in_hse06_ev": {"+1": 0.49, "0": 1.03}, "states_in_hse06": [{"charge": "+2", "unpaired_electrons": 0, "lowest_of_the_charges_tried_at_fermi_levels": "below 1.91 eV", "formation_energy_in_r2scan_ev": -0.59, "correction_included_in_hse06_ev": 1.01, "bonds_of_the_added_Nb": "N at 1.83, N at 1.95, N at 2.03, N at 2.12, N at 2.57 Å", "unpaired_electrons_tried_in_either_method": [0], "starts": {"HSE06": 1, "r²SCAN": 6}, "largest_force_ev_per_angstrom": 0.035, "relaxed_positions_of_atoms_that_moved_over_0.15_angstrom": {"Al20": [0.61, 2.44, 3.95], "Al23": [5.89, 1.83, 0.31], "Al42": [3.39, 3.17, 6.55], "Al43": [4.77, 9.78, 0.31], "Al50": [5.2, 4.81, 4.11], "Al52": [6.83, 7.84, 0.22], "Al53": [8.15, 7.47, 8.53], "N58": [8.56, 1.72, 2.08], "N60": [7.59, 6.07, 9.83], "N61": [6.19, 10.71, 1.26], "N68": [2.25, 2.95, 5.05], "N69": [5.09, 2.23, 6.47], "N75": [5.1, 8.01, 0.59], "N98": [3.75, 4.45, 2.84], "Nb108": [8.21, 0.05, 1.42]}}, {"charge": "+1", "unpaired_electrons": 1, "carriers": "on or beside the defect", "lowest_of_the_charges_tried_at_fermi_levels": "above 1.91 eV and below 2.40 eV", "formation_energy_in_r2scan_ev": 0.78, "correction_included_in_hse06_ev": 0.36, "bonds_of_the_added_Nb": "N at 2.00, N at 2.04, N at 2.10, N at 2.16, N at 2.48 Å", "atoms_with_most_spin": [{"atom": "Nb108", "spin": 0.74}], "unpaired_electrons_tried_in_either_method": [1], "starts": {"HSE06": 1, "r²SCAN": 9}, "largest_force_ev_per_angstrom": 0.028, "relaxed_positions_of_atoms_that_moved_over_0.15_angstrom": {"Al43": [4.77, 9.83, 0.29], "Al52": [6.84, 7.87, 0.21], "Al53": [8.17, 7.47, 8.52], "N60": [7.59, 6.09, 9.84], "N61": [6.23, 10.74, 1.29], "N75": [5.12, 8.07, 0.56], "N95": [9.44, 10.02, 3.14], "Nb108": [8.21, 0.0, 1.49]}}, {"charge": "0", "unpaired_electrons": 2, "carriers": "on or beside the defect", "lowest_of_the_charges_tried_at_fermi_levels": "above 2.40 eV", "formation_energy_in_r2scan_ev": 2.62, "bonds_of_the_added_Nb": "N at 2.06, N at 2.12, N at 2.13, N at 2.23, N at 2.67 Å", "atoms_with_most_spin": [{"atom": "Nb108", "spin": 1.41}], "other_minima": [{"uncorrected_energy_over_this_in_hse06_ev": 0.37, "unpaired_electrons": 0}], "unpaired_electrons_tried_in_either_method": [0, 2], "starts": {"HSE06": 2, "r²SCAN": 17}, "largest_force_ev_per_angstrom": 0.023, "relaxed_positions_of_atoms_that_moved_over_0.15_angstrom": {"Al43": [4.76, 9.79, 0.32], "Al52": [6.83, 7.86, 0.23], "N60": [7.59, 6.04, 9.81], "N61": [6.14, 10.72, 1.25], "N75": [5.09, 8.01, 0.58], "N95": [9.47, 10.02, 3.18], "Nb108": [8.24, 0.09, 1.47]}}, {"charge": "−1", "unpaired_electrons": 1, "carriers": "on or beside the defect", "formation_energy_in_r2scan_ev": 5.39, "correction_included_in_hse06_ev": -0.02, "bonds_of_the_added_Nb": "N at 2.03, N at 2.08, N at 2.14, N at 2.40 Å", "atoms_with_most_spin": [{"atom": "Nb108", "spin": 0.8}], "other_minima": [{"uncorrected_energy_over_this_in_hse06_ev": -0.3, "unpaired_electrons": 1, "carriers": "some trapped elsewhere in the film"}, {"uncorrected_energy_over_this_in_hse06_ev": -0.11, "unpaired_electrons": 3, "carriers": "some trapped elsewhere in the film"}], "unpaired_electrons_tried_in_either_method": [1, 3], "starts": {"HSE06": 3, "r²SCAN": 18}, "largest_force_ev_per_angstrom": 0.031, "relaxed_positions_of_atoms_that_moved_over_0.15_angstrom": {"Al48": [8.54, 3.07, 1.09], "Al52": [6.76, 8.53, 0.5], "N58": [9.19, 1.91, 2.36], "N61": [6.21, 10.44, 1.19], "N85": [9.16, 0.04, 10.0], "N95": [9.5, 10.03, 3.18], "Nb108": [8.28, 0.34, 1.36]}}]}